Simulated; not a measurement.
{"film": "organosilicate glass (SiCOH) with two methyl groups to three Si", "guest": "Sc", "charge": "+1", "method": "Plane-wave PAW DFT in our DFT code, at Γ, in fixed periodic cells with one added atom of the guest. Many starts were proposed by a learned potential, and r²SCAN found every structure here, with a cutoff of 330 eV, coarse grids and a held total spin. Energies are single points at those structures, with a free spin and the program's search for lower electronic states, in r²SCAN, r²SCAN+rVV10 and PBEsol at 570 eV, and in HSE06 and DD-PBE0 at 510 eV. (The cutoffs are smooth, and the program's warnings quote their upper ends, 10% higher.) Another method may prefer another site, spin or path than r²SCAN's. DD-PBE0 is PBE0 with 1/ε∞ of exact exchange, here 0.48. A full shell with a wide gap was tested for a magnetic state only in r²SCAN. There is no spin–orbit coupling, and no thermal or zero-point term. A cell's highest filled and lowest empty Kohn–Sham levels are given where they lie at the guest, shifted for its images, which can put them outside the gap.", "cells": "The film is modelled by 5 periodic cells, with no surface, which were chosen from 12 for a low energy and a wide gap. Each was built from chosen groups, with no dangling bond, by Wooten, Winer and Weaire's bond switching on our own rough springs, at a chosen 1.45 g/cm³, so its chemistry is assumed, and a deposited film has more defects. The learned potential PET-MAD-S 1.6 then relaxed each, with or without a brief anneal, and kept whichever of 50 or more local disturbances lowered it, and r²SCAN+rVV10 relaxed it to zero stress. This record uses 4 of them.", "check_against_measurements": "This film and charge haven't been checked. In the method's main check, which it missed, singly charged ions' barriers in SiO₂ and As₂Se₃ were about a quarter too low. Six looser comparisons were from 56% too low to 31% too high, and four disputed or doubtful measurements were missed by factors of 2 to 9.", "known_errors": "Cells' barriers scatter by a median 21% of their mean. A missed chain leaves a barrier too high, and a missed site too low. Searched twice as hard from another seed, 11 barriers under 2.8 eV moved by a mean of 7% (37% at worst). Higher ones are usually too high: 11 moved by a mean of 12% (39% at worst), mostly downwards. The RPA, at r²SCAN's structures, differed from 113 full shells' barriers by a mean of 4%, and VASP's r²SCAN from 14 barriers by 1%. In cells four times as large, 9 barriers at charge +1 moved by a mean of 1.4%, and 3 other saddles weren't found again. Real films have rarer and deeper traps, and other defects, than a few small cells do.", "film_alone": {"atoms_in_a_cell": {"Si": 27, "C": 18, "O": 45, "H": 54}, "density_g_per_cm3": 1.6, "r²SCAN_permittivity_at_Γ_as_a_median_of_three_cells": {"static": 3.08, "optical": 2.09}, "gap_at_Γ_eV": {"r²SCAN": 6.3, "r²SCAN+rVV10": 6.16, "PBEsol": 5.66, "HSE06": 7.13, "DD-PBE0": 9.95}}, "definitions": "A cell's barrier is the highest top on the lowest chain of hops found that takes the guest from its lowest site to a site at least 10 Å away, and counts from the lowest site. The search, in r²SCAN, pulled the guest from the low sites in many directions, ran elastic bands between some of them, converged the saddles that mattered, and relaxed to both sides of each. The other methods were run only at the first site and r²SCAN's one or two highest tops, so they can miss their own highest. It's that atom's own barrier, with no field and no other defect. The charge is the whole cell's, and the barrier has no correction for its images. The film's strain energy is that of its atoms as they stand, with the guest taken away, over the untouched film. Its lasting change compares the last site with the first, each emptied and relaxed. Two of the film's atoms count as bonded up to 0.33 Å over their covalent radii's sum, unless both are Si, Ge, B or P and they share two or more N, O or C neighbours. A bond is listed as broken or made only if their distance also changes by over 0.5 Å, and a metal's contacts with metals, Si or Ge aren't listed.", "this_charge's_mean_energy_over_the_stablest_at_mid-gap_eV": {"r²SCAN": 0.0, "HSE06": 0.0}, "mean_barrier_eV": {"PBEsol": 4.09, "HSE06": 4.31, "DD-PBE0": 4.48}, "methods_spread_percent_of_r²SCAN's": 9, "methods_agree_on_the_cells'_order": true, "rates": {"about": "log₁₀ of the rate a second of such a move, from each method's mean barrier, with an assumed prefactor of 10¹³ a second, no field, and the film and the charge unchanged. An error of 0.2 eV is 1.5 powers of ten at 400 °C.", "100 °C": {"r²SCAN": -44.7, "r²SCAN+rVV10": -44.7, "PBEsol": -42.2, "HSE06": -45.2, "DD-PBE0": -47.5, "r²SCAN's_slowest_and_fastest_cells": [-63.3, -33.4]}, "400 °C": {"r²SCAN": -19.0, "r²SCAN+rVV10": -19.0, "PBEsol": -17.6, "HSE06": -19.3, "DD-PBE0": -20.5, "r²SCAN's_slowest_and_fastest_cells": [-29.3, -12.7]}}, "by_cell": {"cell 1": {"search": "7 paths that a learned potential proposed, 175 pulls (23 of them drawing together atoms of the film that had lost a bond) and 1 bands met 194 sites and 25 converged saddles, in 13,587 force calls, of which the last 8,125 gained little or nothing.", "barrier_eV": {"r²SCAN+rVV10": 4.03, "PBEsol": 4.04, "HSE06": 4.11, "DD-PBE0": 4.2}, "r²SCAN": {"lowest_site": {"film's_bonds_changed": {"broken": {"Si–O": 1, "C–H": 1}, "made": {"Si–C": 1}}, "neighbours_Å": "H 1.80, O 1.89, H 2.27, O 2.27, O 2.28, O 2.41, O 2.55", "guest's_Bader_charge_e": 2.01, "cell's_moment_μB": 0, "highest_filled_level": {"over_the_film's_valence_edge_eV": 0.63, "share_on_the_guest": 0.15}, "lowest_empty_level": {"over_the_film's_valence_edge_eV": 4.6, "share_on_the_guest": 0.72}, "film's_strain_energy_eV": 7.95, "atoms_within_3.6_Å_of_the_guest_xyz": "H -0.06 1.78 -0.29; O -0.70 -0.17 1.74; H 1.40 1.53 0.91; O -1.63 -0.16 -1.58; O 1.66 -1.47 0.53; O 0.73 -0.44 -2.25; O -0.65 -2.46 0.05; C 2.00 1.10 1.74; Si 0.93 -2.93 0.11; Si -0.77 -0.52 -2.95; Si 2.58 -0.67 1.70; O 2.47 1.27 -1.56; H 1.41 1.27 2.64; H -0.55 2.69 1.76; Si -1.51 -0.93 2.93; Si -3.23 -0.39 -1.12; Si 2.24 0.12 -2.68; O -3.14 -1.61 -0.06; Si -2.18 -2.69 0.70"}, "highest_top": {"distance_from_the_lowest_site_Å": 0.7, "film's_bonds_changed_since_then": {"broken": {"Si–C": 1}, "made": {"Si–H": 1, "Si–O": 1}}, "neighbours_Å": "H 1.83, O 2.14, O 2.19, O 2.35, H 2.46", "guest's_Bader_charge_e": 1.61, "cell's_moment_μB": 0.0, "guest's_Hirshfeld_moment_μB": 0.71, "highest_filled_level": {"over_the_film's_valence_edge_eV": 2.81, "share_on_the_guest": 0.64}, "film's_strain_energy_eV": 6.65, "atoms_within_3.6_Å_of_the_guest_xyz": "H 1.63 -0.64 -0.52; O 0.32 -0.15 -2.11; O -1.88 -0.10 -1.11; O 1.02 -1.53 1.47; H 1.15 1.53 1.56; O 2.12 1.46 -0.98; Si 2.06 0.10 -1.96; Si -1.21 -0.52 -2.60; C 1.88 1.00 2.21; Si 1.22 -0.61 2.85; H 1.01 -2.61 -1.48; Si 0.67 -3.07 0.93; O -0.95 -3.05 0.82; O -0.32 -0.33 3.30; H 2.80 0.84 1.66; O -2.94 -1.40 0.87; Si -3.36 -0.37 -0.29"}, "hops": [{"top_is": "the highest point of a pull or a band, as no saddle converged", "neighbours_at_the_top_Å": "H 1.83, O 2.14, O 2.19, O 2.35, H 2.46", "next_site_eV": 1.14, "neighbours_there_Å": "H 1.79, C 2.13, O 2.20, O 2.30, H 2.49, O 2.55", "guest_moves_Å": 3.4, "film's_largest_move_Å": 5.3}, {"top_eV": 1.54, "top_is": "the highest point of a pull or a band, as no saddle converged", "neighbours_at_the_top_Å": "H 1.78, C 2.12, O 2.17, O 2.27, H 2.59", "next_site_eV": 1.17, "neighbours_there_Å": "H 1.79, C 2.15, O 2.23, O 2.25, O 2.26", "guest_moves_Å": 1.8, "film's_largest_move_Å": 2.7}, {"top_eV": 1.9, "neighbours_at_the_top_Å": "H 1.79, C 2.08, O 2.22, H 2.55", "next_site_eV": 0.18, "neighbours_there_Å": "H 1.82, O 2.14, C 2.25, O 2.26, O 2.33, O 2.36", "guest_moves_Å": 4.0, "film's_largest_move_Å": 5.1, "lesser_sites_passed": 3}, {"top_eV": 1.81, "neighbours_at_the_top_Å": "H 1.74, O 2.11, O 2.15, C 2.21, O 2.32", "next_site_eV": 1.39, "neighbours_there_Å": "H 1.79, O 2.12, O 2.28, O 2.30, C 2.30, O 2.32", "guest_moves_Å": 1.8, "film's_largest_move_Å": 3.7}, {"top_eV": 3.92, "top_is": "the highest point of a pull or a band, as no saddle converged", "neighbours_at_the_top_Å": "H 1.77, O 2.18, O 2.18, O 2.19, O 2.22, O 2.48", "next_site_eV": 0.79, "neighbours_there_Å": "H 1.82, O 1.98, O 2.27, O 2.31, O 2.34, O 2.39, H 2.48, H 2.50", "guest_moves_Å": 3.7, "film's_largest_move_Å": 2.9}, {"top_eV": 1.63, "top_is": "the highest point of a pull or a band, as no saddle converged", "neighbours_at_the_top_Å": "H 1.75, O 1.91, H 2.06, H 2.21, O 2.24, O 2.38, O 2.59", "next_site_eV": 0.12, "neighbours_there_Å": "H 1.78, O 1.92, O 2.21, O 2.25, O 2.33", "guest_moves_Å": 2.3, "film's_largest_move_Å": 4.2}], "film's_bonds_changed_at_the_end": {"broken": {"Si–O": 1, "Si–C": 1}, "made": {"Si–C": 1, "Si–O": 1}}, "lasting_change_in_the_film_eV": 0.06}}, "cell 2": {"search": "17 paths that a learned potential proposed, 911 pulls (143 of them drawing together atoms of the film that had lost a bond) and 26 bands met 479 sites and 93 converged saddles, in 53,748 force calls, of which the last 5,667 gained little or nothing. It had gone on from a lower site that was found after it first ended.", "barrier_eV": {"r²SCAN": 3.43, "r²SCAN+rVV10": 3.51, "PBEsol": 3.34, "HSE06": 3.33, "DD-PBE0": 3.4}, "r²SCAN": {"lowest_site": {"film's_bonds_changed": {"broken": {"Si–O": 2, "C–H": 1}, "made": {"Si–C": 1, "Si–H": 1}}, "neighbours_Å": "O 1.87, O 1.90, O 2.21, O 2.41, O 2.41, O 2.41", "guest's_Bader_charge_e": 2.13, "cell's_moment_μB": 0, "highest_filled_level": {"over_the_film's_valence_edge_eV": -0.81, "share_on_the_guest": 0.01}, "lowest_empty_level": {"over_the_film's_valence_edge_eV": 4.56, "share_on_the_guest": 0.77}, "film's_strain_energy_eV": 10.18, "atoms_within_3.6_Å_of_the_guest_xyz": "O 0.47 -1.62 -0.81; O -1.08 -0.62 1.44; O 1.73 -0.08 1.37; O -0.53 2.17 0.89; O -2.05 1.01 -0.77; O 1.13 1.16 -1.79; Si -2.16 2.04 0.54; O -0.74 -0.08 -3.05; H 1.31 -2.59 1.59; Si 2.58 1.33 1.60; Si -2.35 -0.20 2.33; O 2.83 1.88 0.11; Si 0.70 0.57 -3.29; Si 0.34 -2.93 -1.74; Si 2.13 -1.53 2.21; Si 2.54 2.03 -1.48"}, "highest_top": {"distance_from_the_lowest_site_Å": 4.1, "film's_bonds_changed_since_then": {"broken": {"Si–C": 1}, "made": {"Si–O": 2}}, "neighbours_Å": "H 1.89, O 2.05, O 2.15, C 2.15, H 2.30", "guest's_Bader_charge_e": 1.98, "cell's_moment_μB": 0, "highest_filled_level": {"over_the_film's_valence_edge_eV": -0.09, "share_on_the_guest": 0.15}, "lowest_empty_level": {"over_the_film's_valence_edge_eV": 3.12, "share_on_the_guest": 0.78}, "film's_strain_energy_eV": 7.7, "atoms_within_3.6_Å_of_the_guest_xyz": "H -1.48 -0.44 1.08; O -1.78 0.26 -0.99; O -0.91 1.79 0.78; C 1.95 0.92 0.07; H 1.33 -1.13 1.50; H -0.35 -1.89 1.64; H 2.10 1.14 -1.00; Si -2.36 0.90 0.81; H 2.71 0.17 0.34; C 0.73 -2.04 1.68; H 1.04 -2.82 0.98; Si -2.29 -0.24 -2.49; Si -0.46 3.36 0.42; Si 2.34 2.47 0.98; H -1.44 -2.50 -2.15"}, "hops": [{"top_eV": 1.26, "neighbours_at_the_top_Å": "O 1.88, O 1.96, O 2.21, O 2.26, O 2.37, O 2.44", "next_site_eV": 0.75, "neighbours_there_Å": "O 1.88, O 1.89, O 2.24, O 2.26, O 2.51, O 2.61, O 2.90", "guest_moves_Å": 0.4, "film's_largest_move_Å": 3.3, "lesser_sites_passed": 2}, {"top_eV": 2.63, "neighbours_at_the_top_Å": "O 1.85, O 2.05, H 2.19, O 2.35, O 2.39, O 2.44", "next_site_eV": 0.93, "neighbours_there_Å": "O 1.89, C 2.20, O 2.25, O 2.26, O 2.27, O 2.86", "guest_moves_Å": 3.0, "film's_largest_move_Å": 2.5}, {"top_eV": 3.43, "neighbours_at_the_top_Å": "H 1.89, O 2.05, O 2.15, C 2.15, H 2.30", "next_site_eV": 2.71, "neighbours_there_Å": "H 1.78, C 2.12, O 2.18, H 2.23, H 2.39, O 2.48", "guest_moves_Å": 2.4, "film's_largest_move_Å": 4.4, "lesser_sites_passed": 2}, {"top_eV": 3.3, "neighbours_at_the_top_Å": "H 1.74, C 2.11, O 2.17, H 2.48, O 2.92", "next_site_eV": 1.22, "neighbours_there_Å": "H 1.82, C 2.17, O 2.24, O 2.24, O 2.52, O 2.54", "guest_moves_Å": 2.3, "film's_largest_move_Å": 4.3, "lesser_sites_passed": 2}, {"top_eV": 3.07, "neighbours_at_the_top_Å": "H 1.81, H 1.89, O 2.21, O 2.29, H 2.35, O 2.50", "next_site_eV": 1.53, "neighbours_there_Å": "H 1.82, C 2.16, O 2.25, O 2.25, O 2.28, O 2.82", "guest_moves_Å": 5.0, "film's_largest_move_Å": 4.2, "lesser_sites_passed": 3}, {"top_eV": 1.93, "neighbours_at_the_top_Å": "H 1.80, C 2.16, O 2.18, O 2.20", "next_site_eV": 1.69, "neighbours_there_Å": "H 1.81, O 2.12, C 2.20, O 2.27, O 2.35", "guest_moves_Å": 2.0, "film's_largest_move_Å": 3.1, "lesser_sites_passed": 1}], "film's_bonds_changed_at_the_end": {"broken": {"Si–C": 1, "Si–H": 1, "C–H": 1}, "made": {"Si–O": 2, "C–H": 1}}, "lasting_change_in_the_film_eV": -7.43}}, "cell 3": {"search": "9 paths that a learned potential proposed, 344 pulls (34 of them drawing together atoms of the film that had lost a bond) and 16 bands met 316 sites and 40 converged saddles, in 26,477 force calls, of which the last 7,974 gained little or nothing.", "barrier_eV": {"r²SCAN+rVV10": 3.98, "PBEsol": 3.74, "HSE06": 3.94, "DD-PBE0": 4.12}, "r²SCAN": {"lowest_site": {"film's_bonds_changed": {"broken": {"Si–O": 2}, "made": {"Si–Si": 1}}, "neighbours_Å": "O 1.88, O 1.92, O 2.24, O 2.27, O 2.33, O 2.61", "cell's_moment_μB": 0, "lowest_empty_level": {"over_the_film's_valence_edge_eV": 4.46, "share_on_the_guest": 0.76}, "film's_strain_energy_eV": 10.46, "atoms_within_3.6_Å_of_the_guest_xyz": "O -0.56 -1.74 -0.43; O 0.73 -0.22 1.76; O 1.38 0.12 -1.76; O -2.03 0.35 0.97; O -0.86 1.12 -1.85; O -0.51 2.35 1.01; Si 0.59 1.29 -2.67; Si -1.66 1.64 1.97; Si -1.62 -2.73 0.31; H 2.50 1.88 0.93; Si 0.22 -0.07 3.29; Si -3.36 -0.35 0.21; H 1.85 -2.85 -0.72; Si 2.42 -1.08 -2.32; O -3.31 0.36 -1.25; H 3.09 -1.77 -0.06; Si -2.44 1.11 -2.39"}, "highest_top": {"distance_from_the_lowest_site_Å": 4.5, "film's_bonds_changed_since_then": {"broken": {"Si–Si": 1}, "made": {"Si–O": 2}}, "neighbours_Å": "O 2.11, O 2.20, O 2.39, H 2.41, Si 2.43, H 2.56, H 2.57", "guest's_Bader_charge_e": 1.52, "cell's_moment_μB": 0.0, "guest's_Hirshfeld_moment_μB": 0.08, "highest_filled_level": {"over_the_film's_valence_edge_eV": 2.64, "share_on_the_guest": 0.41}, "lowest_empty_level": {"over_the_film's_valence_edge_eV": 3.74, "share_on_the_guest": 0.62}, "film's_strain_energy_eV": 3.54, "atoms_within_3.6_Å_of_the_guest_xyz": "O -2.03 0.55 0.22; O 0.41 -1.51 1.54; O -1.38 -0.61 -1.85; H -0.54 1.72 -1.60; Si -2.11 -1.15 -0.34; H 1.11 1.11 -2.02; H 2.34 0.64 0.83; C 0.52 1.98 -1.70; H 0.92 2.42 -0.79; H 2.75 -0.74 -0.25; C 2.78 -0.37 0.78; H 1.12 -2.35 -1.70; O -2.22 -1.94 1.22; Si 2.03 -1.61 1.95; Si -0.91 -2.50 1.95; H 1.19 1.64 2.89; Si -2.98 1.71 0.84"}, "hops": [{"top_eV": 1.74, "top_is": "the highest point of a pull or a band, as no saddle converged", "neighbours_at_the_top_Å": "O 1.83, O 1.86, H 2.39, O 2.42, H 2.46", "next_site_eV": 1.21, "neighbours_there_Å": "O 1.87, O 1.88, O 2.22, H 2.29, H 2.31, O 2.41", "guest_moves_Å": 3.7, "film's_largest_move_Å": 2.7}, {"top_eV": 3.74, "neighbours_at_the_top_Å": "O 1.75, O 2.11, H 2.27, H 2.29, O 2.36", "next_site_eV": 2.61, "neighbours_there_Å": "O 1.84, O 2.02, O 2.08, O 2.27, H 2.32, H 2.53", "guest_moves_Å": 1.3, "film's_largest_move_Å": 2.4, "lesser_sites_passed": 1}, {"top_eV": 3.78, "top_is": "the highest point of a pull or a band, as no saddle converged", "neighbours_at_the_top_Å": "O 1.86, O 1.86, H 2.09, H 2.40, O 2.44, H 2.44", "next_site_eV": 1.86, "neighbours_there_Å": "O 1.89, O 1.90, O 2.33, Si 2.69", "guest_moves_Å": 0.3, "film's_largest_move_Å": 2.3}, {"top_is": "the highest point of a pull or a band, as no saddle converged", "neighbours_at_the_top_Å": "O 2.11, O 2.20, O 2.39, H 2.41, Si 2.43, H 2.56, H 2.57", "next_site_eV": 2.44, "neighbours_there_Å": "O 2.17, H 2.21, H 2.23, O 2.24, H 2.25, C 2.28", "guest_moves_Å": 1.4, "film's_largest_move_Å": 4.1, "lesser_sites_passed": 1}, {"top_eV": 3.34, "neighbours_at_the_top_Å": "H 2.08, H 2.11, H 2.21, H 2.23, O 2.78", "next_site_eV": 1.87, "neighbours_there_Å": "H 1.78, O 2.19, O 2.27, C 2.27, H 2.36, O 2.38", "guest_moves_Å": 3.3, "film's_largest_move_Å": 4.4, "lesser_sites_passed": 4}, {"top_eV": 2.63, "neighbours_at_the_top_Å": "H 1.75, O 2.08, C 2.25, O 2.62", "next_site_eV": 2.58, "neighbours_there_Å": "H 1.76, O 2.11, C 2.21, H 2.28, H 2.38", "guest_moves_Å": 4.0, "film's_largest_move_Å": 5.6, "lesser_sites_passed": 2}], "film's_bonds_changed_at_the_end": {"broken": {"Si–Si": 1, "C–H": 1}, "made": {"Si–O": 2}}, "lasting_change_in_the_film_eV": 0.0}}, "cell 4": {"search": "8 paths that a learned potential proposed, 278 pulls (56 of them drawing together atoms of the film that had lost a bond) and 16 bands met 283 sites and 37 converged saddles, in 23,393 force calls, of which the last 8,303 gained little or nothing.", "barrier_eV": {"r²SCAN+rVV10": 5.58, "PBEsol": 5.25, "HSE06": 5.85, "DD-PBE0": 6.2}, "r²SCAN": {"lowest_site": {"film's_bonds_changed": {"broken": {"Si–O": 2, "C–H": 1}, "made": {"Si–C": 1, "Si–H": 1}}, "neighbours_Å": "O 1.88, O 1.93, O 2.19, O 2.26, H 2.43, O 2.45", "guest's_Bader_charge_e": 2.09, "cell's_moment_μB": 0, "lowest_empty_level": {"over_the_film's_valence_edge_eV": 4.21, "share_on_the_guest": 0.76}, "film's_strain_energy_eV": 9.84, "atoms_within_3.6_Å_of_the_guest_xyz": "O -0.87 -0.83 1.45; O -0.87 -0.94 -1.44; O -0.80 2.03 -0.17; O 1.55 -1.29 -1.03; H 0.63 1.28 -1.97; O 1.39 0.94 1.79; Si 0.24 -2.02 -1.90; Si -0.23 2.49 -1.73; Si -0.67 -1.59 2.85; Si -1.49 2.90 1.12; Si 1.85 -0.20 2.94; Si 1.33 2.60 2.02; Si 3.16 -0.99 -1.33; O 3.54 0.29 -0.42"}, "highest_top": {"distance_from_the_lowest_site_Å": 3.1, "film's_bonds_changed_since_then": "none", "neighbours_Å": "O 1.83, O 1.99, H 2.22, O 2.30, H 2.38", "guest's_Bader_charge_e": 2.05, "cell's_moment_μB": 0, "lowest_empty_level": {"over_the_film's_valence_edge_eV": 2.68, "share_on_the_guest": 0.78}, "film's_strain_energy_eV": 12.48, "atoms_within_3.6_Å_of_the_guest_xyz": "O 0.62 -1.56 -0.73; O 0.32 0.76 1.81; H -1.36 -1.00 1.45; O 2.27 0.34 -0.05; H -2.28 0.34 0.56; Si 2.01 -0.85 -1.23; C -2.27 -0.70 0.93; H -2.51 -1.40 0.13; O 1.61 0.05 -2.53; H 1.92 -1.96 1.58; H 0.90 3.16 0.23; H 0.43 -2.63 2.30"}, "hops": [{"top_is": "the highest point of a pull or a band, as no saddle converged", "neighbours_at_the_top_Å": "O 1.83, O 1.99, H 2.22, O 2.30, H 2.38", "next_site_eV": 0.17, "neighbours_there_Å": "O 1.91, O 1.92, H 2.07, O 2.24, O 2.41, O 2.42", "guest_moves_Å": 1.1, "film's_largest_move_Å": 3.0}, {"top_eV": 3.84, "top_is": "the highest point of a pull or a band, as no saddle converged", "neighbours_at_the_top_Å": "H 1.77, O 2.00, O 2.19, O 2.28, O 2.32, O 2.33, O 2.78", "next_site_eV": 0.26, "neighbours_there_Å": "O 1.89, C 2.22, O 2.23, O 2.32, O 2.32, O 2.38, H 2.52", "guest_moves_Å": 1.2, "film's_largest_move_Å": 3.9, "lesser_sites_passed": 1}, {"top_eV": 3.49, "top_is": "the highest point of a pull or a band, as no saddle converged", "neighbours_at_the_top_Å": "H 1.72, O 2.20, C 2.24, O 2.51", "next_site_eV": 1.09, "neighbours_there_Å": "H 1.81, C 2.16, O 2.25, O 2.28, O 2.31", "guest_moves_Å": 2.8, "film's_largest_move_Å": 6.5, "lesser_sites_passed": 3}, {"top_eV": 3.74, "top_is": "the highest point of a pull or a band, as no saddle converged", "neighbours_at_the_top_Å": "H 1.80, C 2.11, H 2.23, O 2.28", "next_site_eV": 1.69, "neighbours_there_Å": "H 1.80, C 2.14, O 2.19, O 2.24", "guest_moves_Å": 4.1, "film's_largest_move_Å": 3.2, "lesser_sites_passed": 1}, {"top_eV": 4.3, "neighbours_at_the_top_Å": "H 1.79, O 2.16, H 2.21, O 2.26, O 2.34, O 2.42", "next_site_eV": 0.88, "neighbours_there_Å": "H 1.80, C 2.18, O 2.28, O 2.29, O 2.37, O 2.62", "guest_moves_Å": 3.2, "film's_largest_move_Å": 4.3}, {"top_eV": 2.42, "neighbours_at_the_top_Å": "H 2.02, O 2.28, O 2.33, O 2.38, O 2.60", "next_site_eV": 2.37, "neighbours_there_Å": "O 2.30, O 2.32, O 2.40, O 2.49", "guest_moves_Å": 1.7, "film's_largest_move_Å": 2.3, "lesser_sites_passed": 1}], "film's_bonds_changed_at_the_end": {"broken": {"Si–C": 1, "Si–H": 1, "C–H": 1}, "made": {"Si–O": 2, "C–H": 2}}, "lasting_change_in_the_film_eV": -7.05}}}, "doubts": ["Some of these results are doubtful; see the notes after them."], "notes_on_the_results": {"doubts": ["At the highest top in cell 1, in r²SCAN, r²SCAN+rVV10, HSE06 and DD-PBE0, much of the spin lies in the film, away from the guest.", "At the highest top in cell 1, the state in r²SCAN, r²SCAN+rVV10, PBEsol, HSE06 and DD-PBE0 has opposite spins on different atoms, but the structure was found without spin.", "The highest top in cell 1 is the highest point of a pull or a band, as no saddle converged, so it's rough.", "In cell 1 the single points put the barrier far from the search's own, so an electronic state probably differs.", "In the single step over the highest top in cell 2, one of the film's atoms moves 4.5 Å, and the guest only 0.5 Å. That may be what frees the guest, or a lower chain may avoid it.", "At the highest top in cell 3, the state in DD-PBE0 has opposite spins on different atoms, but the structure was found without spin.", "The highest top in cell 3 is the highest point of a pull or a band, as no saddle converged, so it's rough.", "The highest top in cell 4 is the highest point of a pull or a band, as no saddle converged, so it's rough."]}, "run_times": ["further relaxations at one charge, in r²SCAN at the searches' cutoff, in our DFT code, 4 runs (145 atoms): 1,266 to 2,146 s each on 8 vCPUs (AMD EPYC).", "a stretch of the search for hops, in r²SCAN at the searches' cutoff, in our DFT code, 21 runs (145 atoms): 797 to 8,469 s each on 16 vCPUs (AMD EPYC, AMD EPYC 9755, Intel Xeon, Intel Xeon 6975P-C).", "searches for saddles and their ends with a learned potential, and not DFT, 10 runs (145 atoms): 355 to 1,201 s each on one shared H100.", "saddles from proposed paths, in r²SCAN at the searches' cutoff, in our DFT code, 4 runs (145 atoms): 5,426 to 12,375 s each on 8 vCPUs (AMD EPYC, AMD EPYC 9755, Intel Xeon).", "single points in r²SCAN, with the search for lower states, in our DFT code, 17 runs (144 to 145 atoms): 52 to 2,056 s each on 8 vCPUs (AMD EPYC, AMD EPYC 9755, Intel Xeon).", "single points in r²SCAN, then r²SCAN+rVV10, then PBEsol, with the search for lower states, in our DFT code, 11 runs (145 atoms): 137 to 628 s each on 8 vCPUs (AMD EPYC, AMD EPYC 9755, Intel Xeon).", "single points in HSE06, then DD-PBE0, with the search for lower states, in our DFT code, 3 runs (145 atoms): 471 to 952 s each on 16 vCPUs (AMD EPYC, Intel Xeon).", "relaxations of the film with the guest taken out, in r²SCAN at the searches' cutoff, in our DFT code, 5 runs (144 atoms): 353 to 1,512 s each on 4 vCPUs (AMD EPYC 9755, Intel Xeon).", "a stretch of the search for hops, in r²SCAN at the searches' cutoff, in our DFT code, 2 runs (145 atoms): 352 to 3,009 s each on one H100.", "saddles from proposed paths, in r²SCAN at the searches' cutoff, in our DFT code (145 atoms): 325 s on one H100.", "single points in HSE06, then DD-PBE0, with the search for lower states, in our DFT code, 8 runs (145 atoms): 30 to 53 s each on one H100."]}